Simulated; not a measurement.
{"formula": "Pt2MnAl", "space_group": "I4/mmm", "property": "Raman spectrum", "method": {"name": "harmonic modes at Γ, from force constants by displacements in r²SCAN", "program": "The DFT code, with our own scripts for the modes and their symmetries", "known_error": "In our tests on 8 metals, half of 23 measured Raman lines were met within 2.1%, but three were 13 to 15% off."}, "notes": ["The lines' areas aren't calculated.", "Scattering by magnons is left out.", "The k-points can move a metal's low modes far: in our tests a denser mesh raised one by half in one metal, and made a large imaginary one real in another.", "Wavevectors q are in the reciprocal axes of the conventional cell.", "The values leave out spin–orbit coupling.", "The remaining notes are on the crystal's structure and ground state.", "r²SCAN can give a metal moments that are too large, or that the real one lacks, and can choose the wrong order."], "caution": "Some of these results are doubtful; see the notes after them.", "values": {"lines_allowed_by_symmetry": 2, "strongest_line_cm-1": null, "strongest_line_percent_of_area": null, "strongest_line_efficiency_1e-9_per_cm_per_sr": null, "total_efficiency_1e-9_per_cm_per_sr": null, "lines": [{"frequency_cm-1": 93, "symmetry": "Eg", "kinetic_energy_and_motion": "Pt 100%"}, {"frequency_cm-1": 142, "symmetry": "B1g", "kinetic_energy_and_motion": "Pt 100%"}], "optical_modes_by_where_symmetry_allows_them": {"Raman": "B1g + Eg", "infrared": "2A2u + 2Eu"}}, "structure": {"cell": {"a": 4.541, "c": 5.687}, "sites": [["Pt", "4d", 0, 0.5, 0.25], ["Mn", "2a", 0, 0, 0], ["Al", "2b", 0, 0, 0.5]], "relaxed_in": "r²SCAN", "starting_structure": "a calculated one from the Materials Project"}, "ground_state": {"method": "r²SCAN", "program": "dft", "energy_above_hull_meV_per_atom": 54, "magnetic_order": "antiferromagnetic", "kind_of_order_is_decided_in_this_method": false}, "notes_on_the_results": {"notes": ["In r²SCAN the crystal has no gap, so any laser would be in resonance.", "Its harmonic spectrum, by frozen waves in a larger cell than the primitive one, has a mode of 40i cm⁻¹ at q = (1/2, 0, 0), so the crystal may distort at 0 K, and all of this is for the undistorted structure. r²SCAN can invent an imaginary mode in a magnetic metal: in our test it gave a stable ferromagnet (hcp Co) a large one, in two programs.", "The remaining notes are on the crystal's structure and ground state.", "The crystal's relaxation began in space group Fm-3m with 4 atoms in the primitive cell, and didn't keep that symmetry.", "The magnetic order is undecided, since the lowest states are too close to rank with confidence."]}, "run_times": {"this_property": ["r²SCAN finite-difference Γ-point phonons with their ground state (16 atoms, 432 k-points, spin-polarised): 17 min on 16 vCPUs (AMD EPYC)."]}}